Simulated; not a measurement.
{"material": "PdIn on CdZnTe₂(001)", "family": "semiconductors under one contact", "design": {"semiconductor": "CdZnTe2", "face": "(001)", "contact": "PdIn"}, "name": "PdIn on CdZnTe₂(001)", "semiconductor": "CdZnTe2", "semiconductor_face": "(001)", "contact": "PdIn", "contact_structure": "CsCl type", "contact_space_group": "Pm-3m", "spin": "none, so any magnetic order is left out", "terminating_element": null, "segregated_element": null, "method": "Periodic cells of alternating semiconductor and contact, each with two interfaces and its own orientation of the contact, which takes the strain. The learned potential PET-MAD chose each cell's endings and arrangement. Our DFT code then relaxed all but the semiconductor's middle in r²SCAN (PAW, 480 eV). A barrier joins r²SCAN's Fermi level to the bulk's HSE06 band edges through the electrostatic potential in that middle, with spin–orbit coupling in the valence edge. It and the interface energy are means of the cell's two interfaces. The interface energy is against the bulk semiconductor and the strained contact, whose strain energy is the learned potential's, at the chemical potentials given, which are in the middle of any range that is left free, and against the pure element for any added atoms. That with no reservoir has each cell at the potentials that favour it least, of those that the two crystals allow with the difference between the two mixed elements held as given. A relaxation has settled once its forces are under 0.12 eV/Å and the next step promises under 0.03 eV, or once they are under 0.35 eV/Å and two steps have gained under 0.03 eV.", "check_against_measurements": {"summary": "The calculated electron barriers were compared with 84 published values, for cleanly laid metals and a few silicides on 16 semiconductors, and their difference between two semiconductors under one contact was 0.42 eV off (root mean square), or 0.38 eV without two partly finished cases. Diamond, SiC, GaN and ZnO were then set aside, as their barriers had been 0.6 to 1.2 eV off in separate checks of changing the contact, and on the other eleven it was 0.30 eV off, against 0.58 eV for predicting none, with barriers that were 0.16 eV too low on average, and nearly 0.4 eV on ZnS, ZnTe and CdTe. The difference between two contacts on one III–V crystal was worse than predicting none, and so was that between two nitrides or other such compounds on Si or Ge. On Ge, counting a later comparison, six of the seven contacts that were calculated under 0.35 eV measure 0.49 to 0.60. The ordered alloys, InAs, GaSb, AlSb, AlP, BP, BAs, BeTe, CdSe, the polar faces of CdS, compound contacts on any of these but Si and Ge, hole barriers, interface energies and the effect of changing the face are unchecked.", "properties": {"electron barrier": {"bar": "missed, with an error in a change of 0.42 eV, against a bar of 0.40 and 1.50 for predicting no change, once two partly finished cases are counted", "least_change_taken_as_resolved": "0.45 eV"}}, "failed": {"a barrier's change between two contacts on one III–V crystal": "an error in a change of 0.22 eV, against a bar of 0.40 and 0.17 for predicting no change", "a barrier's change between two nitrides or other such compounds on Si or Ge": "an error in a change of 0.36 eV, against a bar of 0.40 and 0.26 for predicting no change"}}, "notes": ["every interface is clean and at 0 K; the search lets the outer 3 to 4 Å of each crystal mix, which for a reactive metal can take up most or all of the contact, as that may be only 11 Å thick", "the search is short and can miss the lowest arrangement, and the barriers have no image lowering or band bending", "the k-mesh is shifted to leave out the zone's centre, so states at a band's very edge aren't sampled; a negative barrier means that the Fermi level lies in the band, and its size is rough", "VASP supplied the band edges' small steps from the k-mesh to the true extrema, and the spin–orbit shift", "the two mixed elements' chemical potentials differ as the energies of formation of CdTe and ZnTe do, or as nearly as the contact allows", "CdZnTe₂ is an ordered crystal, which stands for the alloy with equal parts", "a parent compound's calculated gap is 0.2 to 0.4 eV too narrow, so this crystal's is probably narrower than the real alloy's"], "caution": "Some of these results are doubtful; see the notes after them.", "electron_barrier_eV": 0.68, "hole_barrier_eV": 0.8, "hse06_band_gap_eV": 1.48, "interface_energy_J_per_m2": 0.72, "interface_energy_with_no_reservoir_J_per_m2": 1.06, "values_are": "means over the cells", "cells_without_a_result": 0, "barrier_standard_error_eV": 0.08, "barrier_standard_error_is": "from the 0.14 eV by which such a contact's cells usually scatter", "chemical_potentials_against_the_elements_eV": {"Cd": -0.56, "Zn": -0.56, "Te": -0.56, "Pd": -0.57, "In": -0.57}, "cells": [{"contact_face": "(100)", "contact_strains_percent": [-3.3, -3.3], "area_angstrom2": 39.9, "formula": "Cd8In16Pd16Te18Zn8", "electron_barrier_eV": 0.71, "hole_barrier_eV": 0.77, "interface_energy_J_per_m2": 0.52, "k_mesh": [4, 4, 1], "largest_force_eV_per_angstrom": 0.092, "relaxation_settled": true, "thickest_mixed_layer_angstrom": 0.0, "contact_atoms": 32, "contact_atoms_over_3.6_angstrom_from_the_semiconductors": 24, "structure_from_the_learned_potential": {"lattice_angstrom": [[4.468, 4.468, 0.0], [-4.468, 4.468, 0.0], [0.006, -0.021, 42.19]], "species": ["In", "In", "In", "In", "Pd", "Pd", "Te", "Te", "Cd", "Cd", "Te", "Te", "Zn", "Zn", "Te", "Te", "Cd", "Cd", "Te", "Te", "Zn", "Zn", "Te", "Te", "Cd", "Cd", "Te", "Te", "Zn", "Zn", "Te", "Te", "Cd", "Cd", "Te", "Te", "Zn", "Zn", "Te", "Te", "Pd", "Pd", "In", "In", "In", "In", "Pd", "Pd", "Pd", "Pd", "In", "In", "In", "In", "Pd", "Pd", "Pd", "Pd", "In", "In", "In", "In", "Pd", "Pd", "Pd", "Pd"], "cartesian_positions_angstrom": [[2.236, 4.476, -15.901], [-2.232, 4.476, -15.901], [0.001, 2.243, -15.835], [0.001, 6.711, -15.836], [0.004, 8.943, -14.322], [0.004, 4.475, -14.322], [-2.232, 4.479, -12.754], [2.236, 4.479, -12.753], [-2.231, 6.716, -11.033], [-2.231, 2.249, -11.033], [0.001, 6.701, -9.308], [0.002, 2.233, -9.308], [0.001, -0.002, -7.838], [0.001, 4.466, -7.838], [2.234, 4.468, -6.376], [-2.234, 4.468, -6.376], [2.234, 2.234, -4.653], [2.234, 6.702, -4.653], [0.0, 6.702, -2.929], [0.0, 2.234, -2.929], [0.0, 0.0, -1.464], [0.0, 4.468, -1.464], [2.234, 4.468, 0.0], [-2.234, 4.468, 0.0], [2.234, 2.234, 1.724], [2.234, 6.702, 1.724], [0.0, 6.702, 3.447], [0.0, 2.234, 3.447], [0.0, 0.0, 4.912], [0.0, 4.468, 4.912], [2.234, 4.468, 6.376], [-2.234, 4.468, 6.376], [2.243, 2.234, 8.097], [2.243, 6.702, 8.097], [0.007, 2.228, 9.83], [0.007, 6.696, 9.83], [0.004, 4.462, 11.28], [0.004, 8.93, 11.28], [2.237, 4.456, 12.741], [-2.23, 4.455, 12.741], [-2.237, 6.687, 14.31], [2.232, 6.687, 14.31], [-0.001, 2.222, 15.815], [-0.001, 6.69, 15.814], [2.237, 4.455, 15.888], [-2.231, 4.455, 15.888], [2.237, 6.688, 17.569], [0.005, 8.925, 17.599], [0.005, 4.457, 17.599], [-2.231, 6.688, 17.569], [-2.232, 4.454, 19.347], [0.001, 2.221, 19.335], [0.001, 6.689, 19.335], [2.236, 4.454, 19.347], [2.24, 6.689, 21.139], [0.005, 8.923, 21.037], [0.005, 4.455, 21.037], [-2.228, 6.689, 21.139], [-2.23, 4.455, 22.829], [0.005, 2.221, 22.84], [0.005, 6.689, 22.84], [2.238, 4.455, 22.829], [2.243, 6.69, 24.584], [0.009, 8.925, 24.606], [0.009, 4.458, 24.606], [-2.225, 6.69, 24.584]]}, "structure_relaxed_in_r2scan": {"lattice_angstrom": [[4.468, 4.468, 0.0], [-4.468, 4.468, 0.0], [0.006, -0.02, 42.094]], "species": ["In", "In", "In", "In", "Pd", "Pd", "Te", "Te", "Cd", "Cd", "Te", "Te", "Zn", "Zn", "Te", "Te", "Cd", "Cd", "Te", "Te", "Zn", "Zn", "Te", "Te", "Cd", "Cd", "Te", "Te", "Zn", "Zn", "Te", "Te", "Cd", "Cd", "Te", "Te", "Zn", "Zn", "Te", "Te", "Pd", "Pd", "In", "In", "In", "In", "Pd", "Pd", "Pd", "Pd", "In", "In", "In", "In", "Pd", "Pd", "Pd", "Pd", "In", "In", "In", "In", "Pd", "Pd", "Pd", "Pd"], "cartesian_positions_angstrom": [[2.235, 4.475, -15.878], [-2.233, 4.475, -15.878], [0.001, 2.241, -15.835], [0.001, 6.709, -15.835], [0.001, 8.943, -14.32], [0.001, 4.475, -14.32], [-2.233, 4.476, -12.75], [2.235, 4.477, -12.75], [-2.233, 6.711, -11.033], [-2.233, 2.243, -11.033], [0.001, 6.702, -9.302], [0.001, 2.235, -9.302], [0.0, -0.0, -7.839], [0.0, 4.468, -7.839], [2.234, 4.468, -6.376], [-2.234, 4.468, -6.376], [2.234, 2.234, -4.653], [2.234, 6.702, -4.653], [0.0, 6.702, -2.929], [0.0, 2.234, -2.929], [0.0, 0.0, -1.464], [0.0, 4.468, -1.464], [2.234, 4.468, 0.0], [-2.234, 4.468, 0.0], [2.234, 2.234, 1.724], [2.234, 6.702, 1.724], [0.0, 6.702, 3.447], [0.0, 2.234, 3.447], [0.0, 0.0, 4.912], [0.0, 4.468, 4.912], [2.234, 4.468, 6.376], [-2.234, 4.468, 6.376], [2.238, 2.234, 8.108], [2.238, 6.701, 8.108], [0.004, 2.228, 9.841], [0.004, 6.696, 9.841], [0.003, 4.462, 11.305], [0.003, 8.929, 11.305], [2.237, 4.457, 12.763], [-2.231, 4.457, 12.763], [-2.232, 6.69, 14.338], [2.236, 6.69, 14.338], [0.002, 2.222, 15.853], [0.002, 6.69, 15.853], [2.238, 4.456, 15.901], [-2.23, 4.456, 15.901], [2.237, 6.69, 17.565], [0.004, 8.923, 17.62], [0.004, 4.456, 17.62], [-2.231, 6.69, 17.565], [-2.23, 4.455, 19.354], [0.004, 2.221, 19.312], [0.004, 6.689, 19.312], [2.238, 4.455, 19.354], [2.239, 6.689, 21.095], [0.004, 8.923, 21.033], [0.004, 4.455, 21.033], [-2.229, 6.689, 21.095], [-2.228, 4.455, 22.772], [0.006, 2.221, 22.815], [0.006, 6.689, 22.815], [2.239, 4.455, 22.772], [2.24, 6.689, 24.504], [0.006, 8.924, 24.563], [0.006, 4.456, 24.563], [-2.228, 6.689, 24.504]]}}, {"contact_face": "(100)", "contact_strains_percent": [1.9, 1.9], "area_angstrom2": 99.8, "formula": "Cd20In43Pd37Te47Zn20", "electron_barrier_eV": 0.7, "hole_barrier_eV": 0.78, "interface_energy_J_per_m2": 0.84, "k_mesh": [4, 4, 1], "largest_force_eV_per_angstrom": 0.046, "relaxation_settled": true, "thickest_mixed_layer_angstrom": 0.4, "contact_atoms": 80, "contact_atoms_over_3.6_angstrom_from_the_semiconductors": 55, "structure_from_the_learned_potential": {"lattice_angstrom": [[4.468, 8.936, 0.0], [-8.936, 4.468, 0.0], [-0.555, -4.642, 43.231]], "species": ["In", "In", "In", "In", "In", "In", "In", "In", "In", "Pd", "Pd", "Pd", "Pd", "Pd", "Pd", "Pd", "Pd", "Pd", "In", "In", "In", "In", "In", "In", "In", "In", "In", "Pd", "Te", "Te", "Te", "Te", "Te", "Cd", "Cd", "Cd", "Cd", "Cd", "Te", "Te", "Te", "Te", "Te", "Zn", "Zn", "Zn", "Zn", "Zn", "Te", "Te", "Te", "Te", "Te", "Cd", "Cd", "Cd", "Cd", "Cd", "Te", "Te", "Te", "Te", "Te", "Zn", "Zn", "Zn", "Zn", "Zn", "Te", "Te", "Te", "Te", "Te", "Cd", "Cd", "Cd", "Cd", "Cd", "Te", "Te", "Te", "Te", "Te", "Zn", "Zn", "Zn", "Zn", "Zn", "Te", "Te", "Te", "Te", "Te", "Cd", "Cd", "Cd", "Cd", "Cd", "Te", "Te", "Te", "Te", "Te", "Zn", "Zn", "Zn", "Zn", "Zn", "Te", "Te", "Te", "Te", "Te", "In", "In", "In", "In", "In", "In", "Te", "In", "Te", "Pd", "Pd", "Pd", "Pd", "Pd", "Pd", "Pd", "Pd", "Pd", "In", "In", "In", "In", "In", "In", "In", "In", "In", "Pd", "Pd", "Pd", "Pd", "Pd", "Pd", "Pd", "Pd", "Pd", "In", "In", "In", "In", "In", "In", "In", "In", "In", "Pd", "Pd", "Pd", "Pd", "Pd", "Pd", "Pd", "Pd", "Pd"], "cartesian_positions_angstrom": [[-3.933, 6.936, -18.54], [-2.388, 10.161, -18.51], [0.406, 1.222, -18.506], [2.058, 4.155, -18.499], [-0.973, 5.643, -18.487], [-5.413, 4.067, -18.475], [-2.369, 2.529, -18.452], [3.488, 6.992, -18.452], [0.487, 8.595, -18.434], [-4.533, 9.154, -17.034], [-3.269, 12.508, -16.957], [-3.082, 4.69, -16.901], [-1.774, 7.869, -16.96], [-6.306, 6.31, -16.94], [2.689, 9.122, -16.87], [-0.125, 3.586, -16.803], [1.214, 6.442, -16.701], [0.046, 10.8, -16.526], [-2.41, 10.244, -15.462], [-3.949, 6.92, -15.38], [2.107, 4.13, -15.367], [-5.369, 4.147, -15.319], [-5.375, 11.548, -15.216], [-0.999, 5.689, -15.22], [0.503, 1.164, -15.253], [-2.187, 2.552, -15.201], [0.367, 8.533, -15.047], [-4.468, 9.226, -14.107], [-6.888, 4.53, -12.871], [-2.352, 4.493, -12.841], [2.282, 8.893, -12.832], [-2.121, 8.935, -12.723], [2.231, 4.485, -12.536], [-2.268, 11.199, -11.08], [-2.187, 2.246, -11.076], [-2.238, 6.683, -11.003], [-6.637, 6.633, -11.011], [2.178, 6.828, -10.961], [-4.464, 2.258, -9.36], [0.016, 2.207, -9.317], [-4.467, 11.185, -9.311], [-0.031, 6.702, -9.257], [-4.452, 6.683, -9.271], [-4.462, 4.444, -7.823], [-4.466, 8.948, -7.833], [0.001, -0.006, -7.825], [0.002, 4.438, -7.828], [-0.004, 8.97, -7.836], [-6.702, 4.468, -6.376], [2.234, 4.468, -6.376], [2.234, 8.936, -6.376], [-2.234, 4.468, -6.376], [-2.234, 8.936, -6.376], [-2.234, 11.169, -4.653], [-6.702, 6.702, -4.653], [2.234, 6.702, -4.653], [-2.234, 2.234, -4.653], [-2.234, 6.702, -4.653], [0.0, 11.169, -2.929], [-4.468, 6.702, -2.929], [-4.468, 11.169, -2.929], [0.0, 2.234, -2.929], [0.0, 6.702, -2.929], [-4.468, 4.468, -1.464], [-4.468, 8.936, -1.464], [0.0, 0.0, -1.464], [0.0, 4.468, -1.464], [0.0, 8.936, -1.464], [-6.702, 4.468, 0.0], [2.234, 4.468, 0.0], [2.234, 8.936, 0.0], [-2.234, 4.468, 0.0], [-2.234, 8.936, 0.0], [-2.234, 11.169, 1.724], [-6.702, 6.702, 1.724], [2.234, 6.702, 1.724], [-2.234, 2.234, 1.724], [-2.234, 6.702, 1.724], [0.0, 11.169, 3.447], [-4.468, 6.702, 3.447], [-4.468, 11.169, 3.447], [0.0, 2.234, 3.447], [0.0, 6.702, 3.447], [-4.468, 4.468, 4.912], [-4.468, 8.936, 4.912], [0.0, 0.0, 4.912], [0.0, 4.468, 4.912], [0.0, 8.936, 4.912], [-6.702, 4.468, 6.376], [2.234, 4.468, 6.376], [2.234, 8.936, 6.376], [-2.234, 4.468, 6.376], [-2.234, 8.936, 6.376], [-2.242, 11.167, 8.085], [-6.695, 6.702, 8.103], [2.269, 6.701, 8.087], [-2.215, 2.238, 8.062], [-2.243, 6.704, 8.109], [0.019, 11.158, 9.77], [0.032, 6.707, 9.806], [-0.022, 2.213, 9.822], [-4.454, 11.125, 9.855], [-4.481, 6.681, 9.872], [0.006, 4.479, 11.248], [-4.457, 13.372, 11.278], [-0.0, 8.945, 11.25], [-4.452, 4.394, 11.278], [-4.461, 8.887, 11.379], [-2.148, 9.283, 12.674], [-2.237, 4.273, 12.719], [-6.713, 4.688, 12.736], [2.252, 8.775, 12.765], [2.153, 4.486, 12.824], [-6.052, 6.856, 14.946], [1.576, 6.844, 15.0], [-3.0, 5.564, 15.155], [-1.496, 8.207, 15.182], [-0.094, 3.753, 15.161], [-1.505, 1.114, 15.253], [-4.427, 2.398, 15.284], [-7.395, 3.788, 15.335], [-4.471, 10.125, 15.33], [-0.53, 6.016, 16.536], [-3.956, 7.717, 16.625], [-8.041, 6.053, 16.709], [-5.155, 4.723, 16.81], [0.678, 8.992, 16.793], [3.575, 7.89, 16.818], [2.158, 4.522, 16.867], [-2.126, 10.434, 16.88], [-2.403, 3.41, 16.9], [1.497, 6.848, 18.377], [-0.055, 3.885, 18.371], [-5.976, 6.849, 18.414], [-2.97, 5.59, 18.402], [-1.574, 1.049, 18.413], [-1.522, 8.264, 18.412], [-7.411, 3.906, 18.434], [-4.54, 9.948, 18.408], [-4.497, 2.381, 18.467], [0.694, 9.026, 20.009], [3.734, 7.768, 19.947], [-2.291, 10.548, 19.951], [-0.67, 6.137, 20.016], [2.192, 4.573, 19.986], [-3.829, 7.77, 20.008], [-2.323, 3.31, 19.972], [0.703, 1.666, 19.973], [-5.131, 4.639, 20.008], [-4.499, 2.359, 21.591], [-1.57, 1.011, 21.554], [-7.416, 3.933, 21.564], [-1.537, 8.375, 21.595], [1.559, 6.844, 21.57], [-4.56, 9.949, 21.587], [-2.979, 5.518, 21.582], [-0.049, 3.902, 21.558], [-5.981, 6.833, 21.592], [0.754, 8.97, 23.158], [3.762, 7.81, 23.144], [-2.342, 10.617, 23.153], [-0.669, 6.167, 23.158], [2.153, 4.515, 23.16], [-3.816, 7.757, 23.188], [-2.283, 3.28, 23.138], [0.664, 1.715, 23.153], [-5.132, 4.594, 23.174]]}, "structure_relaxed_in_r2scan": {"lattice_angstrom": [[4.468, 8.936, 0.0], [-8.936, 4.468, 0.0], [-0.574, -4.642, 43.314]], "species": ["In", "In", "In", "In", "In", "In", "In", "In", "In", "Pd", "Pd", "Pd", "Pd", "Pd", "Pd", "Pd", "Pd", "Pd", "In", "In", "In", "In", "In", "In", "In", "In", "In", "Pd", "Te", "Te", "Te", "Te", "Te", "Cd", "Cd", "Cd", "Cd", "Cd", "Te", "Te", "Te", "Te", "Te", "Zn", "Zn", "Zn", "Zn", "Zn", "Te", "Te", "Te", "Te", "Te", "Cd", "Cd", "Cd", "Cd", "Cd", "Te", "Te", "Te", "Te", "Te", "Zn", "Zn", "Zn", "Zn", "Zn", "Te", "Te", "Te", "Te", "Te", "Cd", "Cd", "Cd", "Cd", "Cd", "Te", "Te", "Te", "Te", "Te", "Zn", "Zn", "Zn", "Zn", "Zn", "Te", "Te", "Te", "Te", "Te", "Cd", "Cd", "Cd", "Cd", "Cd", "Te", "Te", "Te", "Te", "Te", "Zn", "Zn", "Zn", "Zn", "Zn", "Te", "Te", "Te", "Te", "Te", "In", "In", "In", "In", "In", "In", "Te", "In", "Te", "Pd", "Pd", "Pd", "Pd", "Pd", "Pd", "Pd", "Pd", "Pd", "In", "In", "In", "In", "In", "In", "In", "In", "In", "Pd", "Pd", "Pd", "Pd", "Pd", "Pd", "Pd", "Pd", "Pd", "In", "In", "In", "In", "In", "In", "In", "In", "In", "Pd", "Pd", "Pd", "Pd", "Pd", "Pd", "Pd", "Pd", "Pd"], "cartesian_positions_angstrom": [[-3.918, 6.947, -18.568], [-2.408, 10.123, -18.499], [0.451, 1.217, -18.52], [2.062, 4.14, -18.51], [-0.962, 5.648, -18.502], [-5.415, 4.109, -18.476], [-2.355, 2.542, -18.471], [3.531, 6.983, -18.463], [0.506, 8.582, -18.455], [-4.562, 9.111, -17.079], [-3.242, 12.508, -16.942], [-3.098, 4.732, -16.943], [-1.739, 7.855, -16.931], [-6.284, 6.338, -16.883], [2.736, 9.125, -16.943], [-0.114, 3.561, -16.852], [1.217, 6.455, -16.761], [-0.045, 10.793, -16.668], [-2.449, 10.218, -15.456], [-3.926, 6.945, -15.364], [2.092, 4.178, -15.36], [-5.357, 4.146, -15.32], [-5.376, 11.546, -15.231], [-0.968, 5.662, -15.225], [0.461, 1.192, -15.274], [-2.252, 2.573, -15.28], [0.409, 8.564, -15.099], [-4.488, 9.231, -14.075], [-6.897, 4.496, -12.875], [-2.341, 4.48, -12.823], [2.261, 8.86, -12.828], [-2.12, 8.949, -12.706], [2.192, 4.456, -12.522], [-2.27, 11.194, -11.049], [-2.178, 2.23, -11.079], [-2.246, 6.668, -11.007], [-6.612, 6.594, -11.01], [2.173, 6.8, -10.95], [-4.452, 2.254, -9.349], [0.027, 2.199, -9.316], [-4.475, 11.183, -9.293], [-0.039, 6.701, -9.247], [-4.444, 6.682, -9.254], [-4.461, 4.436, -7.828], [-4.468, 8.949, -7.836], [-0.001, -0.004, -7.829], [-0.0, 4.432, -7.839], [-0.004, 8.971, -7.844], [-6.702, 4.468, -6.376], [2.234, 4.468, -6.376], [2.234, 8.936, -6.376], [-2.234, 4.468, -6.376], [-2.234, 8.936, -6.376], [-2.234, 11.169, -4.653], [-6.702, 6.702, -4.653], [2.234, 6.702, -4.653], [-2.234, 2.234, -4.653], [-2.234, 6.702, -4.653], [0.0, 11.169, -2.929], [-4.468, 6.702, -2.929], [-4.468, 11.169, -2.929], [0.0, 2.234, -2.929], [0.0, 6.702, -2.929], [-4.468, 4.468, -1.464], [-4.468, 8.936, -1.464], [0.0, 0.0, -1.464], [0.0, 4.468, -1.464], [0.0, 8.936, -1.464], [-6.702, 4.468, 0.0], [2.234, 4.468, 0.0], [2.234, 8.936, 0.0], [-2.234, 4.468, 0.0], [-2.234, 8.936, 0.0], [-2.234, 11.169, 1.724], [-6.702, 6.702, 1.724], [2.234, 6.702, 1.724], [-2.234, 2.234, 1.724], [-2.234, 6.702, 1.724], [0.0, 11.169, 3.447], [-4.468, 6.702, 3.447], [-4.468, 11.169, 3.447], [0.0, 2.234, 3.447], [0.0, 6.702, 3.447], [-4.468, 4.468, 4.912], [-4.468, 8.936, 4.912], [0.0, 0.0, 4.912], [0.0, 4.468, 4.912], [0.0, 8.936, 4.912], [-6.702, 4.468, 6.376], [2.234, 4.468, 6.376], [2.234, 8.936, 6.376], [-2.234, 4.468, 6.376], [-2.234, 8.936, 6.376], [-2.244, 11.168, 8.082], [-6.704, 6.704, 8.105], [2.274, 6.702, 8.09], [-2.213, 2.238, 8.066], [-2.236, 6.704, 8.111], [0.016, 11.154, 9.75], [0.038, 6.714, 9.794], [-0.021, 2.227, 9.81], [-4.444, 11.137, 9.831], [-4.475, 6.682, 9.838], [0.012, 4.489, 11.247], [-4.459, 13.383, 11.257], [0.014, 8.949, 11.239], [-4.445, 4.398, 11.244], [-4.458, 8.885, 11.335], [-2.146, 9.276, 12.645], [-2.243, 4.28, 12.673], [-6.706, 4.694, 12.717], [2.261, 8.798, 12.758], [2.203, 4.518, 12.767], [-6.068, 6.891, 14.908], [1.56, 6.829, 15.009], [-2.979, 5.526, 15.146], [-1.532, 8.215, 15.172], [-0.055, 3.776, 15.201], [-1.52, 1.125, 15.269], [-4.386, 2.422, 15.236], [-7.386, 3.783, 15.321], [-4.452, 10.094, 15.313], [-0.581, 6.063, 16.573], [-3.972, 7.655, 16.609], [-8.062, 6.042, 16.702], [-5.169, 4.68, 16.831], [0.623, 8.995, 16.794], [3.556, 7.869, 16.814], [2.193, 4.562, 16.927], [-2.093, 10.416, 16.852], [-2.403, 3.39, 16.91], [1.476, 6.872, 18.393], [-0.055, 3.886, 18.375], [-5.986, 6.839, 18.43], [-2.995, 5.57, 18.423], [-1.565, 1.028, 18.419], [-1.524, 8.27, 18.444], [-7.444, 3.911, 18.439], [-4.502, 9.942, 18.396], [-4.494, 2.375, 18.478], [0.708, 9.05, 20.028], [3.701, 7.727, 19.948], [-2.285, 10.588, 19.952], [-0.701, 6.112, 19.982], [2.212, 4.628, 19.982], [-3.804, 7.762, 19.991], [-2.306, 3.27, 19.997], [0.693, 1.677, 19.961], [-5.176, 4.611, 20.025], [-4.502, 2.371, 21.635], [-1.544, 0.995, 21.597], [-7.446, 3.946, 21.59], [-1.522, 8.374, 21.62], [1.505, 6.852, 21.631], [-4.546, 9.934, 21.617], [-2.991, 5.495, 21.614], [-0.029, 3.921, 21.598], [-5.98, 6.849, 21.609], [0.748, 9.008, 23.227], [3.754, 7.784, 23.207], [-2.329, 10.62, 23.183], [-0.752, 6.176, 23.337], [2.174, 4.529, 23.215], [-3.783, 7.726, 23.249], [-2.263, 3.264, 23.17], [0.694, 1.723, 23.26], [-5.185, 4.62, 23.227]]}}, {"contact_face": "(110)", "contact_strains_percent": [2.6, -3.3], "area_angstrom2": 59.9, "formula": "Cd12In24Pd24Te27Zn12", "electron_barrier_eV": 0.63, "hole_barrier_eV": 0.85, "interface_energy_J_per_m2": 0.8, "k_mesh": [4, 4, 1], "largest_force_eV_per_angstrom": 0.049, "relaxation_settled": true, "thickest_mixed_layer_angstrom": 0.0, "contact_atoms": 48, "contact_atoms_over_3.6_angstrom_from_the_semiconductors": 35, "structure_from_the_learned_potential": {"lattice_angstrom": [[4.468, 4.468, 0.0], [-8.936, 4.468, 0.0], [-2.887, 3.2, 42.248]], "species": ["In", "In", "In", "In", "Pd", "Pd", "Pd", "Pd", "Pd", "Pd", "Pd", "Pd", "In", "In", "In", "In", "Te", "Te", "Te", "Cd", "Cd", "Cd", "Te", "Te", "Te", "Zn", "Zn", "Zn", "Te", "Te", "Te", "Cd", "Cd", "Cd", "Te", "Te", "Te", "Zn", "Zn", "Zn", "Te", "Te", "Te", "Cd", "Cd", "Cd", "Te", "Te", "Te", "Zn", "Zn", "Zn", "Te", "Te", "Te", "Cd", "Cd", "Cd", "Te", "Te", "Te", "Zn", "Zn", "Zn", "Te", "Te", "Te", "In", "In", "In", "In", "Pd", "Pd", "Pd", "Pd", "Pd", "Pd", "Pd", "Pd", "In", "In", "In", "In", "Pd", "Pd", "Pd", "Pd", "In", "In", "In", "In", "Pd", "Pd", "Pd", "Pd", "In", "In", "In", "In"], "cartesian_positions_angstrom": [[-3.83, 3.502, -17.689], [-1.637, 5.721, -17.68], [3.973, 4.621, -17.636], [1.75, 2.376, -17.629], [-4.431, 6.273, -17.456], [1.161, 5.12, -17.437], [-1.007, 2.987, -17.422], [-6.625, 4.071, -17.418], [-0.466, 6.807, -15.499], [0.572, 1.345, -15.385], [2.959, 3.421, -15.364], [-2.789, 4.633, -15.352], [-2.194, 1.854, -15.189], [-3.264, 7.378, -15.153], [-5.466, 5.135, -15.056], [0.062, 4.068, -14.915], [2.282, 4.324, -12.816], [-2.161, 4.504, -12.746], [-7.089, 4.595, -12.716], [-2.221, 2.19, -11.136], [-2.168, 6.771, -11.079], [2.221, 2.268, -10.877], [-4.43, 2.237, -9.337], [-4.41, 6.695, -9.305], [-0.066, 2.234, -9.281], [-4.46, 4.458, -7.839], [0.0, -0.011, -7.827], [-0.006, 4.482, -7.837], [-6.702, 4.468, -6.376], [2.234, 4.468, -6.376], [-2.234, 4.468, -6.376], [-2.234, 6.702, -4.653], [-6.702, 6.702, -4.653], [-2.234, 2.234, -4.653], [-4.468, 2.234, -2.929], [-4.468, 6.702, -2.929], [0.0, 2.234, -2.929], [-4.468, 4.468, -1.464], [0.0, 0.0, -1.464], [0.0, 4.468, -1.464], [-6.702, 4.468, 0.0], [2.234, 4.468, 0.0], [-2.234, 4.468, 0.0], [-2.234, 6.702, 1.724], [-6.702, 6.702, 1.724], [-2.234, 2.234, 1.724], [-4.468, 2.234, 3.447], [-4.468, 6.702, 3.447], [0.0, 2.234, 3.447], [-4.468, 4.468, 4.912], [0.0, 0.0, 4.912], [0.0, 4.468, 4.912], [-6.702, 4.468, 6.376], [2.234, 4.468, 6.376], [-2.234, 4.468, 6.376], [-2.226, 6.704, 8.093], [-6.692, 6.702, 8.084], [-2.232, 2.232, 8.093], [0.013, 2.158, 9.82], [-4.471, 6.76, 9.826], [0.003, 6.695, 9.834], [0.042, 4.391, 11.216], [-4.496, 4.527, 11.228], [-4.463, 8.926, 11.417], [-2.226, 4.429, 12.655], [-6.626, 4.461, 12.803], [2.159, 4.482, 12.806], [2.196, 2.24, 14.945], [-1.166, 5.617, 15.121], [-3.384, 3.337, 15.139], [4.434, 4.471, 15.278], [-6.135, 3.851, 15.395], [1.586, 5.1, 15.391], [-0.526, 2.753, 15.498], [-4.007, 6.191, 15.514], [-2.264, 4.474, 17.432], [-0.04, 6.702, 17.482], [3.25, 3.323, 17.514], [1.147, 1.154, 17.519], [0.518, 3.934, 17.7], [-5.063, 5.008, 17.708], [-1.719, 1.673, 17.701], [-2.828, 7.273, 17.717], [-6.189, 3.927, 20.119], [-0.616, 2.805, 20.059], [-3.946, 6.142, 20.074], [1.645, 5.037, 20.102], [-1.159, 5.593, 19.894], [4.429, 4.478, 19.871], [-3.398, 3.357, 19.889], [2.184, 2.238, 19.911], [1.073, 1.117, 22.224], [-2.267, 4.459, 22.229], [3.319, 3.362, 22.165], [-0.045, 6.722, 22.213], [-2.834, 7.252, 22.4], [-1.719, 1.681, 22.411], [-5.057, 5.034, 22.429], [0.513, 3.912, 22.391]]}, "structure_relaxed_in_r2scan": {"lattice_angstrom": [[4.468, 4.468, 0.0], [-8.936, 4.468, 0.0], [-2.888, 3.23, 42.205]], "species": ["In", "In", "In", "In", "Pd", "Pd", "Pd", "Pd", "Pd", "Pd", "Pd", "Pd", "In", "In", "In", "In", "Te", "Te", "Te", "Cd", "Cd", "Cd", "Te", "Te", "Te", "Zn", "Zn", "Zn", "Te", "Te", "Te", "Cd", "Cd", "Cd", "Te", "Te", "Te", "Zn", "Zn", "Zn", "Te", "Te", "Te", "Cd", "Cd", "Cd", "Te", "Te", "Te", "Zn", "Zn", "Zn", "Te", "Te", "Te", "Cd", "Cd", "Cd", "Te", "Te", "Te", "Zn", "Zn", "Zn", "Te", "Te", "Te", "In", "In", "In", "In", "Pd", "Pd", "Pd", "Pd", "Pd", "Pd", "Pd", "Pd", "In", "In", "In", "In", "Pd", "Pd", "Pd", "Pd", "In", "In", "In", "In", "Pd", "Pd", "Pd", "Pd", "In", "In", "In", "In"], "cartesian_positions_angstrom": [[-3.803, 3.51, -17.678], [-1.651, 5.694, -17.686], [3.976, 4.597, -17.629], [1.757, 2.362, -17.63], [-4.458, 6.253, -17.446], [1.161, 5.105, -17.466], [-1.002, 2.964, -17.457], [-6.612, 4.06, -17.477], [-0.475, 6.794, -15.537], [0.587, 1.328, -15.395], [2.91, 3.44, -15.36], [-2.746, 4.626, -15.316], [-2.196, 1.849, -15.227], [-3.278, 7.379, -15.199], [-5.449, 5.108, -15.072], [0.07, 4.062, -14.935], [2.248, 4.359, -12.791], [-2.108, 4.51, -12.704], [-7.099, 4.624, -12.736], [-2.232, 2.197, -11.118], [-2.172, 6.811, -11.091], [2.234, 2.278, -10.88], [-4.44, 2.247, -9.326], [-4.404, 6.702, -9.299], [-0.056, 2.232, -9.275], [-4.461, 4.462, -7.841], [-0.0, -0.008, -7.83], [-0.008, 4.484, -7.843], [-6.702, 4.468, -6.376], [2.234, 4.468, -6.376], [-2.234, 4.468, -6.376], [-2.234, 6.702, -4.653], [-6.702, 6.702, -4.653], [-2.234, 2.234, -4.653], [-4.468, 2.234, -2.929], [-4.468, 6.702, -2.929], [0.0, 2.234, -2.929], [-4.468, 4.468, -1.464], [0.0, 0.0, -1.464], [0.0, 4.468, -1.464], [-6.702, 4.468, 0.0], [2.234, 4.468, 0.0], [-2.234, 4.468, 0.0], [-2.234, 6.702, 1.724], [-6.702, 6.702, 1.724], [-2.234, 2.234, 1.724], [-4.468, 2.234, 3.447], [-4.468, 6.702, 3.447], [0.0, 2.234, 3.447], [-4.468, 4.468, 4.912], [0.0, 0.0, 4.912], [0.0, 4.468, 4.912], [-6.702, 4.468, 6.376], [2.234, 4.468, 6.376], [-2.234, 4.468, 6.376], [-2.223, 6.704, 8.103], [-6.701, 6.701, 8.096], [-2.252, 2.231, 8.106], [-0.002, 2.158, 9.81], [-4.469, 6.753, 9.816], [-0.008, 6.697, 9.846], [0.022, 4.384, 11.22], [-4.498, 4.534, 11.243], [-4.477, 8.922, 11.406], [-2.238, 4.424, 12.676], [-6.655, 4.484, 12.784], [2.16, 4.439, 12.767], [2.216, 2.236, 14.951], [-1.144, 5.614, 15.142], [-3.385, 3.343, 15.174], [4.434, 4.466, 15.342], [-6.149, 3.883, 15.398], [1.626, 5.069, 15.366], [-0.514, 2.753, 15.535], [-4.014, 6.18, 15.559], [-2.269, 4.493, 17.488], [-0.042, 6.7, 17.478], [3.237, 3.341, 17.566], [1.145, 1.154, 17.565], [0.522, 3.95, 17.705], [-5.071, 5.003, 17.729], [-1.732, 1.67, 17.696], [-2.818, 7.293, 17.722], [-6.203, 3.952, 20.11], [-0.628, 2.805, 20.008], [-3.912, 6.119, 20.023], [1.66, 5.034, 20.069], [-1.143, 5.604, 19.899], [4.437, 4.48, 19.887], [-3.397, 3.346, 19.887], [2.185, 2.247, 19.932], [1.066, 1.15, 22.263], [-2.258, 4.452, 22.242], [3.352, 3.339, 22.149], [-0.046, 6.736, 22.213], [-2.822, 7.258, 22.358], [-1.722, 1.668, 22.379], [-5.045, 5.041, 22.392], [0.522, 3.929, 22.342]]}}], "notes_on_the_results": {"notes": ["in cells 1, 2 and 3 the two interfaces together are rich in the semiconductor's anions, as the search could choose among a face's endings and add atoms; a real contact with fewer to draw on could have another barrier", "the search could add or remove atoms at the chemical potentials given, as if from a reservoir, and the interface energy includes what that gained; had the two crystals been their only source, with pure elements left over or the alloy's proportions shifted, the same cells would give 1.06 J/m², or less if those elements reacted in turn", "along (001) this ordered alloy is a stack of pure planes, and the search tried only three of each face's four endings, so which parent compound's layer meets the contact, and a surplus of up to a plane, may come from that limit or from only a slight preference"]}, "run_times": ["structure search with the learned potential PET-MAD, 3 runs (66 to 167 atoms): 417 to 931 s each on 16 vCPUs (AMD EPYC).", "r²SCAN relaxation in our DFT code, 2 runs (66 to 99 atoms): 134 to 255 s each on 16 vCPUs (AMD EPYC, Intel Xeon).", "r²SCAN single point in our DFT code (66 atoms): 271 s on 16 vCPUs (Intel Xeon).", "r²SCAN relaxation in our DFT code (167 atoms): 246 s on 60 vCPUs (AMD EPYC).", "r²SCAN single point in our DFT code (167 atoms): 328 s on 60 vCPUs (AMD EPYC).", "r²SCAN single point in our DFT code (99 atoms): 231 s on 16 vCPUs (Intel Xeon)."]}